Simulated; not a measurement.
{"formula": "AgGaSeS", "space_group": "Cc", "property": "band gap", "method": {"name": "HSE06, without phonons or spin–orbit coupling, but for the values that name the coupling", "program": "dft", "known_error": "In our tests on 80 compounds of Cu or Ag, HSE06 missed the measured gap by 0.35 eV on average, and was usually too narrow."}, "structure": {"cell": {"a": 8.315, "b": 8.338, "c": 6.71, "beta": 127.41}, "sites": [["Ag", "4a", 0, 0.1449, 0], ["Ga", "4a", 0.0147, 0.3787, 0.5024], ["Se", "4a", 0.1504, 0.1361, 0.746], ["S", "4a", 0.1206, 0.3995, 0.2571]], "relaxed_in": "r²SCAN", "starting_structure": "a calculated one from the Materials Project"}, "values": {"band_gap_eV": 1.8, "gap_type": "direct", "valence_top_at": "Γ", "conduction_bottom_at": "Γ", "least_direct_gap_eV": 1.8, "band_gap_with_spin_orbit_eV": 1.78}, "measured": ["Measured on AgGaSSe (alloy, I-42d): band gap 2.33 eV (nanostructure, UV-vis absorption edge extrapolation)."], "ground_state": {"method": "r²SCAN", "program": "dft", "energy_above_hull_meV_per_atom": 3, "band_gap_eV": 1.2, "magnetic_order": "none"}, "notes_on_the_results": {"notes": ["The gap with spin–orbit coupling is HSE06's, less the 0.02 eV that the coupling takes from the gap in r²SCAN on this structure."]}, "run_times": {"this_property": ["HSE06 single point with band energies (8 atoms, 75 k-points, bands at 3 k-points): 33 s on 16 vCPUs (AMD EPYC).", "r²SCAN+SOC single point with band energies (8 atoms, 60 k-points, with a search for the band edges over many further k-points): 32 s on 16 vCPUs (AMD EPYC).", "Together these used 17 vCPU-minutes.", "Of these, the runs added for a study of the band edges with spin–orbit coupling (methods run: r²SCAN+SOC) used 8.5 vCPU-minutes.", "A calculation may also rest on runs that weren't added for it."]}}